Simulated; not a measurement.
{"formula": "Y3InTe", "space_group": "P2_1/m", "property": "optical response and colour of a metal", "method": {"name": "r²SCAN+rVV10", "program": "dft", "known_error": "In our tests on 21 metals, its reflectance near 633 nm missed the measured one by 4 percentage points in the median, but by 19 to 28 in copper, TiN and AuAl₂, and in an earlier test by 38 in VN."}, "notes": ["The spectrum is that of independent particles, without local fields or spin–orbit coupling. The free electrons' damping isn't calculated, but taken as 0.1 eV. The transitions between bands are smeared by 0.1 eV, and their lifetimes, which would smooth peaks and dips, are left out.", "A reflectance is a flat surface's at normal incidence, and the colour is that of its mirror reflection in daylight. They and ε are means over polarisations. The film is free-standing and has that mean ε, and the sunlight is AM1.5G. The sphere is far smaller than the wavelength, and a value for a range is a mean over photon energy.", "The lowest plasmon is taken as the first energy at which ε₁ rises through zero with an ε₂ under 2, or under 5 if that zero is sharp. The strongest peak of energy loss can lie far higher. Over 8 eV ε₁ often grazes zero, so the plasmon can be many eV wide, and another zero could have counted. Its energy hasn't been tested against measurement."], "structure": {"cell": {"a": 7.018, "b": 4.633, "c": 9.107, "beta": 96.52}, "sites": [["Y", "2e", 0.0042, 0.25, 0.2278], ["Y", "2e", 0.5157, 0.25, 0.1788], ["Y", "2e", 0.6952, 0.25, 0.5569], ["In", "2e", 0.2321, 0.25, 0.6515], ["Te", "2e", 0.7669, 0.25, 0.9138]], "relaxed_in": "r²SCAN+rVV10", "starting_structure": "a calculated one from the Alexandria database"}, "values": {"unscreened_plasma_energy_of_free_electrons_eV": 2.15, "least_unscreened_plasma_energy_over_polarisations_eV": 1.52, "polarisation_of_plasmon_and_onset": "in the direction in which the crystal conducts best", "lowest_plasmon_eV": 13.76, "interband_onset_eV": null, "reflectance_percent": {"450 nm": 40, "550 nm": 40, "633 nm": 45, "650 nm": 45}, "permittivity_at_633_nm": {"ε1": 0.69, "ε2": 12}, "interband_ε2": {"0.5 eV": 52, "0.75 eV": 31, "1 eV": 22, "1.25 eV": 20, "1.5 eV": 18, "2 eV": 12, "3 eV": 9.3, "5 eV": 6.3}, "colour_CIELAB": {"L*": 70, "a*": 2, "b*": 1, "C*": 3}, "sunlight_absorbed_by_an_opaque_piece_percent": 52, "daylight_through_a_10_nm_film_percent": 38, "width_of_hyperbolic_range_eV": 0.0, "absorption_of_a_small_sphere_in_water_um2_per_um3": {"400 to 700 nm": 21, "700 to 1350 nm": 7.5}, "mean_interband_ε2_from_800_to_2500_nm": 26}, "ground_state": {"method": "r²SCAN+rVV10", "program": "dft", "energy_above_hull_meV_per_atom": 93, "magnetic_order": "none"}, "notes_on_the_results": {"notes": ["The free electrons' plasma energy is 2.15 eV (2.5 nearly perpendicular to the bc plane, 2.2 along b and 1.5 at 7° from c). The plasmon is given for light polarised in the direction in which the crystal conducts best. That polarisation's ε₁ first rises through zero at 0.88 eV, but with an ε₂ of 22 that is too damped to count as a plasmon. The lowest zero that is sharp, or has little loss, is the plasmon at 13.76 eV.", "For light polarised in the direction in which the crystal conducts best, the ε₂ of the transitions between bands is already over 1 at 0.3 eV, the lowest energy that is looked at, so no onset is given. A clear window, in which it stays under 1 just above the plasmon, is looked for only where the plasmon lies under 5 eV.", "At 633 nm, depending on the polarisation, the reflectance runs from 44 to 47%, a contrast of 3 points.", "The absorption of a small sphere of it in water has no strong, clear peak between 0.5 and 5 eV, but rises to 65 μm² per μm³ by 5 eV. The sphere's plasmon needs ε₁ near −3.5 and a small ε₂.", "From 3.01 eV to 5.83 eV, ε₁ is negative for one polarisation and positive for another, and that is the widest of several such stretches. But to count as hyperbolic it has to be larger in size than ε₂ in both, and no such range is 0.05 eV wide. Within that stretch it comes nearest at 3.20 eV, where ε is −1.5 + 10i at 32° from a and 1.5 + 7.0i along b."]}, "run_times": {"this_property": ["r²SCAN+rVV10 single point with independent-particle optics (10 atoms, 200 k-points, 100-point k-mesh for the optics, 174 bands, k·p interpolation between the k-points): 48 s on 16 vCPUs (AMD EPYC)."]}}